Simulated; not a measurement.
{"formula": "LaCuTeS", "space_group": "P2_1/c", "property": "point defect", "of": {"defect": "S vacancy"}, "method": {"name": "DD-RSH-CAM supercell at one k-point, with the atoms held where r²SCAN left them after a search in PBEsol, and corrected for its size", "program": "VASP 6.6.1, with our DFT code for the band gap and the permittivities, and pydefect 0.10.1 for the correction", "known_error": "Seven anion vacancies' levels were 0.2 eV from measured ones on average."}, "notes": ["Charges from +2 to 0 were calculated, in a supercell of 48 atoms whose images lie 10.2 Å apart. There, at one mean-value k-point, away from Γ, VASP relaxed five defect structures with PBEsol, and then, with r²SCAN, the best at each charge that the defect held. A relaxation stops, often at its first step in the second functional, once it is predicted to gain under 4 meV more in the first or 8 meV in the second, and that gain is counted. One that runs out of steps may have up to 50 meV left. The size correction (after Kumagai and Oba) uses a static permittivity of 20 to 26 by axis.", "The remaining notes are on the crystal's structure and ground state.", "r²SCAN puts Cu's and Ag's filled d levels too high, so such a compound's gap is typically 0.6 to 1.1 eV too narrow, and can close.", "With spin–orbit coupling a gap in r²SCAN is usually too narrow, so it needn't be nearer the real one than the gap without."], "caution": "Some of these results are doubtful; see the notes after them.", "values": {"host_band_gap_eV": 1.09, "stable_charges": [2, 1, 0], "further_charges_may_be_stable": true, "transition_levels": [{"charges": "+2/+1", "above_valence_band_eV": 0.54, "below_conduction_band_eV": 0.55}, {"charges": "+1/0", "above_valence_band_eV": 0.77, "below_conduction_band_eV": 0.32}]}, "structure": {"cell": {"a": 6.514, "b": 7.792, "c": 7.512, "beta": 94.69}, "sites": [["La", "4e", 0.1428, 0.0292, 0.2765], ["Cu", "4e", 0.4289, 0.6541, 0.4564], ["Te", "4e", 0.3805, 0.1088, 0.7228], ["S", "4e", 0.0948, 0.7277, 0.4999]], "relaxed_in": "r²SCAN", "starting_structure": "a measured one from the Crystallography Open Database"}, "ground_state": {"method": "r²SCAN", "program": "our DFT code", "energy_above_hull_meV_per_atom": 0, "magnetic_order": "none"}, "notes_on_the_results": {"notes": ["VASP then ran DD-RSH-CAM on three of the defect's structures and on the perfect cell, with the atoms held. Those are the states that were stable in r²SCAN or might become so, and the hybrid hasn't tested any other charge. The valence-band top is the perfect cell's highest level, moved by r²SCAN's step from its k-point to the true top, and the gap of 1.1 eV is DD-RSH-CAM's by our DFT code. These values leave out spin–orbit coupling, which narrows the ground state's gap by 0.14 eV. DD-RSH-CAM's share of exact exchange falls from 100% at short range to 9% at long range, which is the inverse of the crystal's electronic permittivity, and is half way between at 0.4 Å. In our tests DD-RSH-CAM gives Cu₂O its measured gap, but makes those of CuCl, CuBr and CuI 0.5 to 0.8 eV too wide.", "As the Fermi level rises through the gap, the defect's charge goes from +2 to +1, then 0. (+2/+1) lies 0.54 eV above the valence-band top and 0.55 eV below the conduction-band bottom. (+1/0) lies 0.77 eV above the valence-band top and 0.32 eV below the conduction-band bottom. No negative state was found to be stable in the gap.", "Counting from the valence-band top, the study from r²SCAN's energies, in HSE06's gap of 1.1 eV, has (+2/+1) at 0.55 eV; (+1/0) at 0.69 eV. That puts (+2/+1) 0.51 eV and (+1/0) 0.38 eV below HSE06's conduction-band bottom.", "At a charge of +2, its nearest Cu (at first 2.30 Å away) moves about 0.5 Å outwards. At a charge of +1, with one unpaired electron and 63% of the atoms' spin on four La, its nearest Cu (at first 2.30 Å away) moves about 0.2 Å outwards. At a charge of 0, its nearest Cu (at first 2.30 Å away) moves about 0.9 Å inwards.", "Much of the conduction-band bottom lies on La, whose 4f levels r²SCAN misplaces, so the defect's levels are less sure than usual. No run was made at a negative charge, since the search stops where PBEsol shows no level of the defect's own for more electrons, so such a state isn't ruled out.", "The charge +1 is stable by only 0.11 eV, which is within this method's error, so it may not be stable at all."]}, "run_times": {"this_property": ["Our DFT code, r²SCAN DFPT permittivity and Born charges with their ground state (16 atoms, 112 k-points, further k-points of its own for the field's response): 11 s on one H100 GPU.", "Our DFT code, RPA@r²SCAN dielectric matrix at one q-point with its ground state (16 atoms, 2 k-points, 1,585 empty bands, 150 eV screening cutoff): 48 s on 16 vCPUs (AMD EPYC).", "Our DFT code, DD-RSH-CAM single point, 2 runs (16 atoms, 48 k-points): 3.3 to 3.6 min each on 32 vCPUs (AMD EPYC).", "Our DFT code, r²SCAN single point (16 atoms, 24 k-points): 17 s on 4 vCPUs (AMD EPYC).", "Our DFT code, HSE06 single point, 2 runs (16 atoms, 48 k-points): 2.9 min each on 32 vCPUs (AMD EPYC).", "Our DFT code, r²SCAN single point with band energies (16 atoms, 54 k-points, bands at 4 k-points): 23 s on 4 vCPUs (AMD EPYC).", "Our DFT code, r²SCAN DFPT Γ-point phonons, permittivity and Born charges with their ground state (16 atoms, 112 k-points, further k-points of its own for the field's response): 10 min on 16 vCPUs (AMD EPYC).", "pydefect, finite-size charge corrections, 8 runs: 2 to 3 s each on 4 vCPUs (AMD EPYC), summing to 19 s.", "Its runs, timed or not, include those on the perfect crystal, and the semilocal search for the defect's structures."]}}